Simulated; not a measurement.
{"formula": "Cs2U3RuO12", "space_group": "R-3m", "property": "relaxed structure and formation energy", "method": {"name": "r²SCAN", "program": "dft", "known_error": "On compounds of Pa to Cm in our tests, with or without rVV10, it missed over 50 measured formation enthalpies by 0.07 to 0.08 eV per atom and 147 volumes by 2.2% on average. Its competing phases and elements may have used any of our builds. Put on one zero, their energies agreed within 0.13 meV per atom in nine of ten, but about one magnetic run in fifty ended in another state."}, "notes": ["A learned potential took the relaxation's first steps, and DFT finished it. No distortion of lower symmetry was looked for, except any that an order of spins or orbitals brings, so the crystal may be unstable against one.", "The values with spin–orbit coupling rest on a further run, with no atom moved and the spins started along c. All the others leave it out. With Pa to Cm we haven't tested the coupling's effect on the formation energy against measurement, and it can differ much between functionals and between programs.", "The hull is built from a list of measured and predicted phases of these elements, in the same method. Most of those were relaxed by a learned potential and then loosely by DFT, which in a few left the potential's cell as it was.", "In our tests the cohesive energies of 22 transition metals missed by 0.4 eV per atom on average, and a compound carries its elements' errors in proportion.", "In our tests the cohesive energies of Th to Cm missed by up to 1 eV per atom.", "A label such as O1 counts that element's sites, in the structure's order.", "The formation energy is relative to bcc Cs, α-U, hcp Ru and O₂ molecules.", "Our list of phases has no other structure of this formula, so none was compared.", "Uranium has no stable isotope, so this crystal is radioactive.", "Its gap is called direct or indirect in the zone of the magnetic cell, which is twice as large as the crystal's primitive cell and folds its bands.", "The magnetic orders were compared without spin–orbit coupling, which is strong on Ru, and can change which is lowest.", "r²SCAN can choose the wrong magnetic order, or give one to a crystal that really has none."], "caution": "Some of these results are doubtful; see the notes after them.", "structure": {"cell": {"a": 7.885, "c": 18.05}, "sites": [["Cs", "6c", 0, 0, 0.3717], ["U", "9d", 0.5, 0, 0.5], ["Ru", "3a", 0, 0, 0], ["O", "18h", 0.1191, 0.8809, 0.9385], ["O", "18h", 0.1272, 0.8728, 0.1944]], "relaxed_in": "r²SCAN", "before_relaxation": {"source": "a calculated one from the Alexandria database", "space_group": "R-3m", "cell": {"a": 7.933, "c": 18.275}, "sites": [["Cs", "6c", 0, 0, 0.372], ["U", "9d", 0.5, 0, 0.5], ["Ru", "3a", 0, 0, 0], ["O", "18h", 0.1187, 0.8813, 0.9381], ["O", "18h", 0.1269, 0.8731, 0.1939]]}}, "values": {"formation_energy_eV_per_atom": -2.769, "energy_above_hull_meV_per_atom": 16, "cohesive_energy_eV_per_atom": 6.0, "band_gap_eV": 0.49, "gap_is_direct": true, "least_direct_gap_eV": 0.49, "density_g_per_cm3": 6.53, "volume_Å3_per_atom": 18.0, "magnetic_order": "antiferromagnetic", "kind_of_order_is_decided_in_this_method": true, "net_moment_μB_per_formula_unit": 0.0, "formation_energy_with_spin_orbit_eV_per_atom": -2.813, "band_gap_with_spin_orbit_eV": 0.4, "dimensions_of_bonding": 3, "is_polar": false, "nearest_neighbours_Å": {"Ru–O": 1.97, "U–O": 2.01, "Cs–O": 3.35}, "neighbours": {"Cs": "9 O (3 at 3.35, 3 at 3.44 and 3 at 3.64 Å) [9 more O at 3.98 to 4.02 Å]", "U": "6 O (2 at 2.01 and 4 at 2.12 Å) [UO₆ octahedron]", "Ru": "6 O at 1.97 Å [RuO₆ octahedron]", "O1": "1 Ru at 1.97 Å, 1 U at 2.01 Å and 1 Cs at 3.44 Å", "O2": "2 U at 2.12 Å (137° apart) and 2 Cs at 3.35 and 3.64 Å"}, "shortest_distances_of_other_pairs_Å": {"U–Ru": 3.77, "U–U": 3.94}, "lowest_mixture_of_other_formulas": [{"formula": "Cs4U5O17", "space_group": "Pbcn", "share_of_atoms": 0.722, "formation_energy_eV_per_atom": -3.082}, {"formula": "RuO2", "space_group": "P4_2/mnm", "share_of_atoms": 0.167, "formation_energy_eV_per_atom": -1.193, "structure_is_from": "the Materials Project"}, {"formula": "UO3", "space_group": "I4/mmm", "share_of_atoms": 0.111, "formation_energy_eV_per_atom": -3.24, "structure_is_from": "our own calculations"}], "energy_above_that_mixture_meV_per_atom": 16}, "notes_on_the_results": {"notes": ["Through its 6 O, U shares corners with 4 U (U–O–U 137°) and 2 Ru. Through its 6 O, Ru shares corners with 6 U. That count leaves out Cs.", "In its magnetic order, a distortion strains the crystal by up to 0.3% and shifts atoms by up to 0.08 Å, which is averaged out in the structure that is given. Before that averaging, Ru has 6 O (2 at 1.91 and 4 at 2.00 Å).", "Spin–orbit coupling changes the gap by at most a third, and on average narrows the direct gaps by under a third of the least one, so the bands are taken not to be inverted by it. Its band edges weren't searched for again with spin–orbit coupling, so its gap with that may be too wide.", "Without a U, the gap in r²SCAN of a compound with moments on an open d shell can be several times too narrow."]}, "run_times": {"relaxation_and_ground_state": ["The learned potential PET-OMat, first guess at the structure, which DFT may not use (18 atoms): 8 s on 4 vCPUs (AMD EPYC).", "r²SCAN single point (18 atoms, 3×3×3 k-mesh, spin-polarised): 33 s on 4 vCPUs (Intel Xeon).", "r²SCAN single point (36 atoms, 32 k-points, spin-polarised, light settings): 49 s on 16 vCPUs (Intel Xeon).", "r²SCAN relaxation, 5 runs (spin-polarised): from 2.3 min (18 atoms, 5×5×5 k-mesh, 5 steps) to 14 min (36 atoms, 64 k-points, 13 steps) on 16 vCPUs, summing to 28 min.", "r²SCAN single point, 3 runs (18 atoms, light settings): from 10 s (4×4×4 k-mesh) to 25 s (4×4×4 k-mesh, spin-polarised) on 4 vCPUs (Intel Xeon), summing to 57 s.", "r²SCAN single point, 9 runs (spin-polarised): from 15 s (18 atoms, 50 k-points, light settings) to 1.8 min (36 atoms, 64 k-points) on 16 vCPUs (Intel Xeon), summing to 7.8 min.", "r²SCAN single point with band energies, 3 runs (36 atoms, spin-polarised): from 22 s (24 k-points, bands at 12 k-points) to 3.6 min (64 k-points, bands at 96 k-points) on 16 vCPUs, summing to 6.4 min.", "r²SCAN+SOC single point with band energies (36 atoms, 24 k-points, bands at 12 k-points): 2.9 min on 16 vCPUs (Intel Xeon).", "Together these used 12 vCPU-hours."]}}